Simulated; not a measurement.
{"formula": "Ca2YIn3", "space_group": "P4/mmm", "property": "Bader charges", "method": {"name": "r²SCAN, with Bader's analysis of the density", "program": "our DFT code", "known_error": "In our tests on over 100 crystals, our DFT code's and VASP's mean charges of an element differed by 0.01 e in the median, and by about 0.3 e at most, in perchlorates, where our DFT code's match a calculation with all the electrons."}, "notes": ["A Bader charge is not an oxidation state: in a salt it's usually smaller, and in an alloy it also counts how the atoms share the space.", "Our own script averages the atoms' charges, and gives any maximum of the density on a bond between two like atoms of a non-metal or metalloid to those atoms.", "Electrons between the atoms, as in an electride, count as an atom's unless the density has a maximum there."], "values": {"mean_charges_e": {"Ca": 1.31, "Y": 1.42, "In": -1.35}, "mean_basin_volumes_Å3": {"Ca": 15.5, "Y": 18.8, "In": 38.7}}, "structure": {"cell": {"a": 3.806, "c": 11.444}, "sites": [["Ca", "2g", 0, 0, 0.3315], ["Y", "1a", 0, 0, 0], ["In", "1d", 0.5, 0.5, 0.5], ["In", "2h", 0.5, 0.5, 0.1596]], "relaxed_in": "r²SCAN", "starting_structure": "a calculated one from the Alexandria database"}, "ground_state": {"method": "r²SCAN", "program": "our DFT code", "energy_above_hull_meV_per_atom": 7, "magnetic_order": "none"}, "run_times": {"this_property": ["Our DFT code, r²SCAN single point with Bader charges (6 atoms, 486 k-points): 13 s on 4 vCPUs (AMD EPYC)."]}}